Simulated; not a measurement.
{"step": "SiHCl3* → SiHCl2* + Cl*", "covered_by": "C6H6*, 3 in the cell, or 1.8 a nm²", "abbreviations": {"C6H6": "benzene, C6H6"}, "face": "tetragonal MoSi₂(112)", "about": "Part of a network of reactions for the thermal atomic layer deposition of MoSi2 on itself. The slab was cut from the crystal at rev-vdW-DF2's lattice (a = 3.215, c = 7.867 Å), and is 8.3 Å thick, with its lowest 57% of atoms held and Si outermost. In rev-vdW-DF2 it had the lowest surface energy of 19 endings of 9 low-index faces that aren't polar, each in its smallest cell, at chemical potentials midway between those of the film's equilibria with its two neighbouring solids. In rev-vdW-DF2's tests of this slab with Cl, CO and an adatom, a finer k-mesh than the energies' moved an energy of adsorption by up to 0.02 eV (1.8%), a wider cell (where the site was the same) by 0.03 eV (2.3%), and more held layers by 0.09 eV (7.4%), where the percentages are of those energies' mean size. Its outer atoms shift off their symmetric places, in patterns that lie within 0.02 eV a cell of one another. The film is taken to be this form of the crystal, though it may grow in another, or be amorphous.", "method": "Plane-wave PAW DFT in our DFT code. rev-vdW-DF2 made the structures and vibrations, from starts that learned potentials proposed, and r²SCAN+rVV10, optB88-vdW and RPBE are single points on those structures. optB88-vdW is close kin to rev-vdW-DF2, so their agreement shows little. RPBE has no dispersion, so it binds large fragments too weakly, to the slab and to each other. A star marks what is adsorbed. Energies are electronic, with no zero-point energy unless they say so. PET-MAD ran with D3 dispersion. The slab is Mo32Si80, with its lowest 64 atoms held, in a cell of 1.65 nm² by 27.5 Å, with a dipole correction. Its k-mesh is 2×2 shifted for structures and 2×2 shifted for energies, which are extrapolated from a Gaussian smearing of 0.2 eV. Each energy had a search for lower electronic states. rev-vdW-DF2's also tested for a magnet, and the other methods have spin only where it found one. In a bond or a structure the slab's atoms are marked (s) and the layer's (l), and z is from the slab's highest atom under the layer alone. Atoms count as bonded within 1.22 times the sum of their covalent radii plus 0.1 Å, and hollows of different stacking aren't told apart. Wavenumbers are with the slab held still, so by the reduced mass the stretch of a bond to one of its atoms is too low, by up to about half where that atom is much the lighter. The layer is held still too, so the stretch of a heavy atom's bond to one of its light atoms can be several times too low. The layer's copies are spectators, and whatever the equation names is added to them. Every structure has that same count, which stay whole on the slab but are arranged anew, and its energy is taken against the layer alone, as its own search arranged it, which needn't be the lowest way. What is added can squeeze the spectators into the rest of a small cell, which can cost more than on a wide face at this coverage. Only a metal atom that is added, bare or in a complex, may bond to spectators, and not if one of its ligands is their like. Any other bond to one counts as another species, and so as another step. Whether such a layer would form, or last at a process's temperature, isn't tested here. Each reactant and product is at its lowest found, in a cell of its own with the whole layer. But SiHCl3* was sought by landing the free molecule, so a lower form may lie behind a barrier. A path may pass through such a form, and the values still count from the given one.", "the_layer_alone_in_rev-vdW-DF2": {"copies_by_their_bonds": {"C to 1 Si (×2)": 3}}, "search": "The learned potential PET-MAD began 18 scans and 40 guesses with the bonds half made, tried tops in 160 further arrangements of the spectators, and refined the lowest. DFT tried 2 of its lowest paths, and a lower one may exist. Moves between sites, of the spectators too, are taken to be faster than the step.", "known_errors": ["Against 15 barriers of small molecules on Ru, Rh, Ir and NiAl, derived from measurements (three are those of functionals that match molecular beams, one of them RPBE), the mean absolute error was 0.41 eV (46% of the mean size) in rev-vdW-DF2, 0.50 (55%) in r²SCAN+rVV10, 0.35 (39%) in optB88-vdW and 0.16 (18%) in RPBE. On average rev-vdW-DF2 put the 7 from the gas 0.56 eV (77%) too low, the 5 splittings on the surface 0.29 eV (31%) too low and the 3 recombinations 0.28 eV (22%) too high. In rev-vdW-DF2, 29 differences between them of over 0.2 eV (0.87 on average) were 58% off, and 86% had the right sign. So rev-vdW-DF2 missed our pass mark (0.2 eV and 25%, with differences under 50% off and 85% right in sign). RPBE met it. Trends between faces are barely tested. No measured case had a halogen, a precursor or a large ligand, or was on Mo or a silicide.", "That check is of clean faces. Among spectators only two values were checked, water's binding among O on Ru and CO's barrier to burning among O on Rh (with 0.44 of a layer, against the measured 0.5), and the mean absolute error was 0.18 eV (20% of the mean size) in rev-vdW-DF2, 0.33 (37%) in r²SCAN+rVV10, 0.18 (21%) in optB88-vdW and 0.27 (30%) in RPBE. These are too few for a pass.", "A lower arrangement may exist. A fragment that is no step's reactant has seldom had such a start.", "Of 161 random states and tops on covered faces, a search twice as long from another seed found one lower by over 0.1 eV for 29 (18%), by 1.12 eV at most, and only a higher one for 25. It found one for 1 of the 2 that had none.", "In 14 random cases with no spin in the narrower cells, VASP's r²SCAN+rVV10 gave the saddles' heights over their two ends within 0.008 eV of this program's on average (1.0% of their mean size), and 0.04 eV at worst."], "outcome": "The top is a saddle that was converged on DFT's forces, with a negative curvature along its mode. DFT relaxations from its two sides gave the structures before and after it. Those could stop at 0.05 eV/Å, so either may be a shelf and no true minimum. The saddle's mode hardly changes the reacting Cl–Si distance, so it's mainly another motion, such as a turn, a slide or an approach to the slab.", "top_above_the_reactants_eV": {"covered": {"rev-vdW-DF2": 0.49, "r²SCAN+rVV10": 0.59, "optB88-vdW": 0.53, "RPBE": 0.7, "range": "0.21 eV, 36% of their mean size (0.10 eV without RPBE)"}, "clean": {"rev-vdW-DF2": 0.56, "r²SCAN+rVV10": 0.69, "optB88-vdW": 0.65, "RPBE": 0.81}}, "top_above_the_free_molecule_eV": {"covered": {"rev-vdW-DF2": -0.12, "r²SCAN+rVV10": -0.01, "optB88-vdW": -0.22, "RPBE": 0.93, "range": "1.15 eV, 359% of their mean size (0.21 eV without RPBE)", "signs": "differ, but only by RPBE's"}, "clean": {"rev-vdW-DF2": 0.17, "r²SCAN+rVV10": 0.28, "optB88-vdW": 0.15, "RPBE": 1.04}}, "top_above_the_products_eV": {"covered": {"rev-vdW-DF2": 1.49, "r²SCAN+rVV10": 1.59, "optB88-vdW": 1.45, "RPBE": 1.47, "range": "0.14 eV, 9% of their mean size (0.14 eV without RPBE)"}, "clean": {"rev-vdW-DF2": 1.86, "r²SCAN+rVV10": 2.09, "optB88-vdW": 1.94, "RPBE": 2.06}}, "reaction_energy_eV": {"covered": {"rev-vdW-DF2": -1.0, "r²SCAN+rVV10": -1.0, "optB88-vdW": -0.91, "RPBE": -0.77, "range": "0.23 eV, 25% of their mean size (0.09 eV without RPBE)", "signs": "agree"}, "clean": {"rev-vdW-DF2": -1.3, "r²SCAN+rVV10": -1.4, "optB88-vdW": -1.29, "RPBE": -1.25}}, "rates": {"about": "By transition-state theory, at kT/h over the highest in free energy of the top and the two sides, with no tunnelling, diffusion or count of equivalent paths. Where two fragments meet, a constant is per site, and is to be multiplied by both coverages. The adsorbate's atoms vibrate harmonically on a rigid slab, with imaginary modes and those under 50 cm⁻¹ raised to that, which understates the entropy of what is loosely bound. They leave out the layer's own vibrations and the entropy of its arrangements.", "°C": [200, 300, 400], "forward": {"rev-vdW-DF2_zero_point_change_to_the_top_eV": -0.09, "rev-vdW-DF2_prefactor_over_the_top_at_300_°C_per_s": "8.8e+11", "log10_rate_constant_per_s": {"rev-vdW-DF2": [7.6, 8.4, 8.9], "r²SCAN+rVV10": [6.5, 7.5, 8.2], "optB88-vdW": [7.1, 8.0, 8.6], "RPBE": [5.4, 6.6, 7.4], "range": [2.2, 1.8, 1.5], "range_without_RPBE": [1.1, 0.9, 0.7]}}, "backward": {"rev-vdW-DF2_zero_point_change_to_the_top_eV": -0.04, "rev-vdW-DF2_prefactor_over_the_top_at_300_°C_per_s": "6.2e+12", "log10_rate_constant_per_s": {"rev-vdW-DF2": [-2.7, 0.0, 2.0], "r²SCAN+rVV10": [-3.8, -0.8, 1.2], "optB88-vdW": [-2.2, 0.4, 2.3], "RPBE": [-2.5, 0.2, 2.1], "range": [1.6, 1.2, 1.1], "range_without_RPBE": [1.6, 1.2, 1.1]}}, "from_the_gas": {"about": "Of an ideal gas that is trapped at every collision, and then either leaves or takes this step, on 15 sites a nm². It assumes a free way to where the path begins, which may be a ready hole in the layer, so the real chance may be orders of magnitude lower.", "collisions_per_site_and_s_at_10_Pa": [6900.0, 6300.0, 5800.0], "log10_chance_per_collision_if_the_way_in_is_free": {"rev-vdW-DF2": [-2.3, -2.5, -2.5], "r²SCAN+rVV10": [-3.5, -3.4, -3.4], "optB88-vdW": [-1.3, -1.6, -1.8], "RPBE": [-13.6, -11.7, -10.4], "range": [12.3, 10.1, 8.6], "range_without_RPBE": [2.2, 1.8, 1.6]}}}, "in_rev-vdW-DF2": {"apart": {"SiHCl3*": "it lies clear of the slab", "Cl*": "Cl to 1 Si", "SiHCl2*": "Si to 1 Mo and 1 Si; H to 1 Si"}, "along_the_path": {"before": {"eV_against_the_top_on_the_structures_mesh": -0.41, "parting_Cl1–Si2_Å": 2.05, "bonded": "it lies clear of the slab"}, "top": {"eV_against_the_top_on_the_structures_mesh": 0.0, "parting_Cl1–Si2_Å": 2.11, "bonded": "H to 1 Si"}, "after": {"eV_against_the_top_on_the_structures_mesh": -0.72, "parting_Cl1–Si2_Å": 3.61, "bonded": "Cl to 1 Si; Si to 2 Si"}}, "at_the_top": {"bonds_to_the_slab_Å": {"H3–Si(s)": [1.83]}, "own_bonds_Å": {"Cl1–Si2": 2.11, "Si2–H3": 1.61, "Si2–Cl4": 2.09, "Si2–Cl5": 2.1}, "bader_charge_e": -0.39, "bader_charges_e": {"Cl1": -0.72, "Si2": 2.32, "H3": -0.53, "Cl4": -0.73, "Cl5": -0.73}, "work_function_eV": {"the_layer_alone": 4.27, "with_it": 4.7}, "wavenumbers_cm-1": "150i 22 37 56 85 92 151 171 195 312 454 476 553 865 1188", "to_the_nearest_spectators_Å": ["Cl4–H(l) 2.76", "Cl4–H(l) 2.91", "Cl4–H(l) 4.32"], "structure_Å": "Cl1 0.00 0.00 2.66; Si2 1.97 -0.69 2.32; H3 2.46 -1.94 1.42; Cl4 3.24 0.96 2.56; Cl5 2.29 -1.77 4.10; Si(s) 3.00 -2.70 -0.15; H(l) 5.99 0.88 2.52; H(l) 2.96 3.86 2.50; H(l) 6.95 3.16 2.38"}}, "notes": ["Some of the clean face's values are from a cell of another width.", "In RPBE the reactant lies above the free molecule at this structure, so barriers and rates from that state mean little there."], "doubts": ["Some of these results are doubtful; see the notes after them."], "notes_on_the_results": {"doubts": ["In rev-vdW-DF2 2 of 4 starts of Cl* didn't stay as they were. The lowest of those bonded to a spectator, or changed or pushed off one, 0.06 eV below the given state, which may be short-lived.", "In rev-vdW-DF2 1 of 5 starts of SiHCl2* on the clean face didn't stay as they were. The lowest of those became SiHCl* + Cl*, 0.03 eV below the given state, which may be short-lived."]}, "run_times": ["a search for a fragment's layers with the learned potential PET-MAD (172 atoms): 1,796 s on 16 vCPUs (AMD EPYC).", "anneals by molecular dynamics, and relaxations with a learned potential, and not DFT (148 atoms): 67 s on one shared H100.", "relaxations with a learned potential, and not DFT (148 atoms): 3 s on one shared H100.", "rev-vdW-DF2 relaxation of a slab in our DFT code, 4 runs (148 atoms): 180 to 809 s each on 16 vCPUs (AMD EPYC).", "rev-vdW-DF2 single point on a slab in our DFT code, with a search for lower electronic states, 4 runs (148 to 153 atoms): 74 to 316 s each on 16 vCPUs (AMD EPYC, Intel Xeon).", "a search for a fragment's poses with the learned potential PET-MAD (117 atoms): 545 s on 16 vCPUs (Intel Xeon).", "a search for a step's saddles with the learned potential PET-MAD, 2 runs (117 to 153 atoms): 2,627 to 4,494 s each on 16 vCPUs (AMD EPYC, Intel Xeon).", "a search for a fragment's poses among spectators with the learned potential PET-MAD (153 atoms): 870 s on 16 vCPUs (AMD EPYC).", "rev-vdW-DF2 search for a saddle and its ends in our DFT code, with the learned potential PET-MAD choosing the steps (153 atoms): 1,899 s on 16 vCPUs (Intel Xeon).", "r²SCAN+rVV10 single point on a slab in our DFT code, with a search for lower electronic states, 2 runs (148 to 153 atoms): 119 to 122 s each on 16 vCPUs (AMD EPYC).", "optB88-vdW single point on a slab in our DFT code, with a search for lower electronic states, 2 runs (148 to 153 atoms): 43 to 67 s each on 16 vCPUs (AMD EPYC, Intel Xeon).", "RPBE single point on a slab in our DFT code, with a search for lower electronic states, 2 runs (148 to 153 atoms): 32 to 35 s each on 16 vCPUs (AMD EPYC).", "rev-vdW-DF2 force constants of an adsorbate by finite differences in our DFT code (153 atoms): 648 s on 16 vCPUs (Intel Xeon)."]}